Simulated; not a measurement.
{"film": "amorphous InGaZnO₄", "guest": "Cu", "charge": "+1", "method": "Plane-wave PAW DFT in our DFT code, at Γ, in fixed periodic cells with one added atom of the guest. Many starts were proposed by a learned potential, and r²SCAN found every structure here, with a cutoff of 330 eV, coarse grids and a held total spin. Energies are single points at those structures, with a free spin and the program's search for lower electronic states, in r²SCAN, r²SCAN+rVV10 and PBEsol at 570 eV, and in HSE06 and DD-PBE0 at 510 eV. (The cutoffs are smooth, and the program's warnings quote their upper ends, 10% higher.) Another method may prefer another site, spin or path than r²SCAN's. DD-PBE0 is PBE0 with 1/ε∞ of exact exchange, here 0.25. A full shell with a wide gap was tested for a magnetic state only in r²SCAN. There is no spin–orbit coupling, and no thermal or zero-point term. A cell's highest filled and lowest empty Kohn–Sham levels are given where they lie at the guest, shifted for its images, which can put them outside the gap.", "cells": "The film is modelled by 6 periodic cells, with no surface, which were chosen from 8 for a low energy and a wide gap. First the learned potential PET-MAD-S 1.6 quenched them from the melt at a median rate of about 60 K/ps, with springs to keep hot anions from pairing. r²SCAN, in an earlier build of our DFT code, then aged each by keeping whichever of over 100 local disturbances lowered it, and r²SCAN+rVV10 relaxed it to zero stress. This record uses 3 of them.", "check_against_measurements": "This film and charge haven't been checked. In the method's main check, which it missed, singly charged ions' barriers in SiO₂ and As₂Se₃ were about a quarter too low. Six looser comparisons were from 56% too low to 31% too high, and four disputed or doubtful measurements were missed by factors of 2 to 9.", "known_errors": "Cells' barriers scatter by a median 21% of their mean. A missed chain leaves a barrier too high, and a missed site too low. Searched twice as hard from another seed, 11 barriers under 2.8 eV moved by a mean of 7% (37% at worst). Higher ones are usually too high: 11 moved by a mean of 12% (39% at worst), mostly downwards. The RPA, at r²SCAN's structures, differed from 113 full shells' barriers by a mean of 4%, and VASP's r²SCAN from 14 barriers by 1%. In cells four times as large, 9 barriers at charge +1 moved by a mean of 1.4%, and 3 other saddles weren't found again. Real films have rarer and deeper traps, and other defects, than a few small cells do.", "film_alone": {"atoms_in_a_cell": {"Ga": 15, "In": 15, "O": 60, "Zn": 15}, "density_g_per_cm3": 6.12, "r²SCAN_permittivity_at_Γ_as_a_median_of_three_cells": {"static": 12.6, "optical": 3.97}, "gap_at_Γ_eV": {"r²SCAN": 1.51, "r²SCAN+rVV10": 1.47, "PBEsol": 0.96, "HSE06": 2.66, "DD-PBE0": 3.38}}, "definitions": "A cell's barrier is the highest top on the lowest chain of hops found that takes the guest from its lowest site to a site at least 10 Å away, and counts from the lowest site. The search, in r²SCAN, pulled the guest from the low sites in many directions, ran elastic bands between some of them, converged the saddles that mattered, and relaxed to both sides of each. The other methods were run only at the first site and r²SCAN's one or two highest tops, so they can miss their own highest. It's that atom's own barrier, with no field and no other defect. The charge is the whole cell's, and the barrier has no correction for its images. The film's strain energy is that of its atoms as they stand, with the guest taken away, over the untouched film. Its lasting change compares the last site with the first, each emptied and relaxed. Two of the film's atoms count as bonded up to 0.33 Å over their covalent radii's sum, unless both are Si, Ge, B or P and they share two or more N, O or C neighbours. A bond is listed as broken or made only if their distance also changes by over 0.5 Å, and a metal's contacts with metals, Si or Ge aren't listed.", "this_charge's_mean_energy_over_the_stablest_at_mid-gap_eV": {"r²SCAN": 0.43, "HSE06": 0.91}, "mean_barrier_eV": {"r²SCAN": 1.84, "r²SCAN+rVV10": 1.85, "PBEsol": 1.74, "HSE06": 1.78, "DD-PBE0": 1.78}, "methods_spread_percent_of_r²SCAN's": 6, "methods_agree_on_the_cells'_order": false, "rates": {"about": "log₁₀ of the rate a second of such a move, from each method's mean barrier, with an assumed prefactor of 10¹³ a second, no field, and the film and the charge unchanged. An error of 0.2 eV is 1.5 powers of ten at 400 °C.", "100 °C": {"r²SCAN": -11.9, "r²SCAN+rVV10": -12.0, "PBEsol": -10.5, "HSE06": -11.0, "DD-PBE0": -11.0, "r²SCAN's_slowest_and_fastest_cells": [-16.2, -6.3]}, "400 °C": {"r²SCAN": -0.8, "r²SCAN+rVV10": -0.9, "PBEsol": 0.0, "HSE06": -0.3, "DD-PBE0": -0.3, "r²SCAN's_slowest_and_fastest_cells": [-3.2, 2.3]}}, "by_cell": {"cell 1": {"search": "462 pulls and 17 bands met 132 sites and 37 converged saddles, in 11,054 force calls, of which the last 3,744 gained little or nothing.", "barrier_eV": {"r²SCAN": 1.43, "r²SCAN+rVV10": 1.42, "PBEsol": 1.36, "HSE06": 1.47, "DD-PBE0": 1.48}, "r²SCAN": {"lowest_site": {"film's_bonds_changed": {"broken": {"In–O": 2, "Zn–O": 1}, "made": {"In–O": 2, "Zn–O": 1}}, "neighbours_Å": "O 1.82, O 1.89, O 2.32", "guest's_Bader_charge_e": 0.7, "cell's_moment_μB": 0, "highest_filled_level": {"over_the_film's_valence_edge_eV": 0.41, "share_on_the_guest": 0.6}, "film's_strain_energy_eV": 1.17, "atoms_within_3.6_Å_of_the_guest_xyz": "O 1.81 -0.20 0.10; O -1.75 0.72 0.03; O -1.36 -1.88 -0.14; In -0.61 2.66 -0.07; O 0.81 2.15 1.62; Ga -2.61 -0.74 -0.84; Zn 2.28 1.70 0.23; Zn -1.37 -1.71 1.89; O -1.13 -0.02 2.91; Zn -2.21 1.26 1.92; In 2.51 -1.64 -1.23; O 1.04 -1.47 -2.76; In 0.91 0.52 3.22; O 1.37 3.07 -0.91; O 1.67 -1.49 2.71"}, "highest_top": {"distance_from_the_lowest_site_Å": 5.8, "film's_bonds_changed_since_then": {"broken": {"In–O": 2, "Zn–O": 2}, "made": {"In–O": 2, "Zn–O": 1}}, "neighbours_Å": "O 1.83, O 2.12, O 2.16, Zn 2.46, O 2.54, In 2.55, In 2.74", "guest's_Bader_charge_e": 0.67, "cell's_moment_μB": 0, "highest_filled_level": {"over_the_film's_valence_edge_eV": 0.61, "share_on_the_guest": 0.64}, "film's_strain_energy_eV": 1.65, "atoms_within_3.6_Å_of_the_guest_xyz": "O -1.36 -1.06 0.63; O 2.08 0.36 -0.14; O 0.13 1.63 -1.42; Zn -1.63 1.65 -0.82; O -0.25 0.70 2.43; In 1.24 -0.32 -2.20; In 1.76 0.29 2.07; Ga -0.81 -1.19 2.46; O 0.94 -1.71 2.15; O 1.12 -2.32 -1.72; O -2.09 2.11 0.94; O -2.78 0.31 -1.62; In 2.11 2.48 -0.76; In -3.20 -1.50 -0.19"}, "hops": [{"top_eV": 1.01, "neighbours_at_the_top_Å": "O 1.94, O 1.98, O 2.06, In 2.58, In 2.67", "next_site_eV": 0.42, "neighbours_there_Å": "O 1.82, O 1.88, O 2.40", "guest_moves_Å": 0.8, "film's_largest_move_Å": 1.7, "lesser_sites_passed": 3}, {"top_eV": 1.01, "neighbours_at_the_top_Å": "O 2.00, O 2.03, O 2.06, O 2.16, Zn 2.45, In 2.58", "next_site_eV": 0.47, "neighbours_there_Å": "O 1.77, O 1.78, In 2.76, In 3.10", "guest_moves_Å": 3.8, "film's_largest_move_Å": 0.5, "lesser_sites_passed": 3}, {"top_eV": 0.89, "neighbours_at_the_top_Å": "O 1.92, O 2.17, O 2.26, O 2.45, O 2.56, In 2.73, In 2.73", "next_site_eV": 0.09, "neighbours_there_Å": "O 1.87, O 1.91, O 2.15, Ga 2.46", "guest_moves_Å": 3.0, "film's_largest_move_Å": 1.2, "lesser_sites_passed": 3}, {"top_eV": 1.43, "neighbours_at_the_top_Å": "O 1.83, O 2.12, O 2.16, Zn 2.46, O 2.54, In 2.55, In 2.74", "next_site_eV": 0.51, "neighbours_there_Å": "O 1.88, O 1.90, O 2.42, O 2.43, O 2.55", "guest_moves_Å": 4.6, "film's_largest_move_Å": 0.3, "lesser_sites_passed": 3}, {"top_eV": 1.16, "neighbours_at_the_top_Å": "O 1.96, O 1.99, O 2.08, O 2.08, Zn 2.40, Ga 2.43", "next_site_eV": 0.83, "neighbours_there_Å": "O 1.87, O 1.88, O 2.13", "guest_moves_Å": 3.5, "film's_largest_move_Å": 0.8, "lesser_sites_passed": 2}, {"top_eV": 1.29, "neighbours_at_the_top_Å": "O 1.88, O 2.08, O 2.10, Zn 2.49, O 2.52", "next_site_eV": 0.88, "neighbours_there_Å": "O 1.88, O 1.92, O 2.44, Zn 2.48", "guest_moves_Å": 2.7, "film's_largest_move_Å": 0.6, "lesser_sites_passed": 1}], "film's_bonds_changed_at_the_end": {"broken": {"In–O": 2, "Zn–O": 1}, "made": {"In–O": 2, "Zn–O": 1}}, "lasting_change_in_the_film_eV": -0.33}}, "cell 2": {"search": "196 pulls and 9 bands met 125 sites and 24 converged saddles, in 7,458 force calls, of which the last 4,171 gained little or nothing.", "barrier_eV": {"r²SCAN": 2.16, "r²SCAN+rVV10": 2.19, "PBEsol": 2.14, "HSE06": 1.87, "DD-PBE0": 1.86}, "r²SCAN": {"lowest_site": {"film's_bonds_changed": "none", "neighbours_Å": "O 1.86, O 1.89, O 2.08", "guest's_Bader_charge_e": 0.87, "cell's_moment_μB": 0.0, "guest's_Hirshfeld_moment_μB": 0.3, "highest_filled_level": {"over_the_film's_valence_edge_eV": 0.88, "share_on_the_guest": 0.4}, "film's_strain_energy_eV": 0.83, "atoms_within_3.6_Å_of_the_guest_xyz": "O -1.68 -0.46 -0.64; O 1.35 0.50 1.23; O 1.20 0.69 -1.56; O -0.57 -2.07 1.51; In -2.55 1.04 0.63; Zn 1.34 -1.42 2.07; O -1.18 2.60 -0.44; O -1.39 1.17 2.36; Ga 0.42 1.49 2.54; Zn 0.35 2.47 -1.68; Ga -2.21 -2.03 0.52; In 2.91 0.93 -0.11; Ga 1.03 -0.27 -3.09; O 2.15 -2.50 0.55; Ga -2.17 -1.14 -2.37; In 0.27 -3.46 0.17; O -1.76 -2.92 -1.09"}, "highest_top": {"distance_from_the_lowest_site_Å": 5.7, "film's_bonds_changed_since_then": {"broken": {"Ga–O": 2, "In–O": 1}}, "neighbours_Å": "O 1.96, O 2.00, O 2.10, O 2.35, In 2.36, O 2.53", "guest's_Bader_charge_e": 0.7, "cell's_moment_μB": 0, "highest_filled_level": {"over_the_film's_valence_edge_eV": 0.58, "share_on_the_guest": 0.74}, "film's_strain_energy_eV": 1.49, "atoms_within_3.6_Å_of_the_guest_xyz": "O 1.84 0.46 -0.48; O -0.57 -1.17 -1.52; O -1.05 1.82 0.14; O -0.57 0.07 2.28; In -2.18 -0.11 0.89; O -0.01 -2.38 0.86; In 1.43 -0.75 -2.24; In 0.32 2.16 1.82; Ga -0.83 -2.87 -0.74; In 3.04 -0.12 1.06; Ga -2.17 -0.41 -2.40; O -3.24 -0.33 -0.89; In 2.04 2.39 -1.30; Zn 0.01 -1.74 2.97"}, "hops": [{"top_eV": 1.73, "neighbours_at_the_top_Å": "O 1.88, O 2.01, O 2.04, O 2.32, Zn 2.40, In 2.52", "next_site_eV": 1.12, "neighbours_there_Å": "O 1.81, O 1.83, O 2.29, Zn 2.47, In 2.57, Ga 2.89", "guest_moves_Å": 3.6, "film's_largest_move_Å": 0.5, "lesser_sites_passed": 1}, {"top_eV": 1.29, "neighbours_at_the_top_Å": "O 1.88, O 1.91, O 2.19, Zn 2.44, Ga 2.86", "next_site_eV": 0.93, "neighbours_there_Å": "O 1.85, O 1.90, O 2.42, O 2.43, Zn 2.54, In 2.59", "guest_moves_Å": 1.4, "film's_largest_move_Å": 1.0, "lesser_sites_passed": 1}, {"top_eV": 1.14, "neighbours_at_the_top_Å": "O 1.97, O 1.99, O 2.02, O 2.21, Zn 2.40, Ga 2.51", "next_site_eV": 0.83, "neighbours_there_Å": "O 1.84, O 1.87, O 2.08", "guest_moves_Å": 1.1, "film's_largest_move_Å": 0.9, "lesser_sites_passed": 2}, {"top_eV": 1.4, "neighbours_at_the_top_Å": "O 1.88, O 2.06, O 2.09, O 2.30, In 2.58, In 2.61", "next_site_eV": 1.14, "neighbours_there_Å": "O 1.85, O 1.89, O 2.35, O 2.44, O 2.47, In 2.66, In 2.84", "guest_moves_Å": 1.7, "film's_largest_move_Å": 0.3}, {"top_eV": 2.16, "neighbours_at_the_top_Å": "O 1.96, O 2.00, O 2.10, O 2.35, In 2.36, O 2.53", "next_site_eV": 0.37, "neighbours_there_Å": "O 1.89, O 1.96, O 2.12, O 2.29", "guest_moves_Å": 4.5, "film's_largest_move_Å": 2.3, "lesser_sites_passed": 4}, {"top_eV": 1.38, "neighbours_at_the_top_Å": "O 1.85, O 1.85, O 2.08, In 2.57, Zn 3.06", "next_site_eV": 1.24, "neighbours_there_Å": "O 1.92, O 1.95, O 2.14, O 2.24", "guest_moves_Å": 3.4, "film's_largest_move_Å": 2.1, "lesser_sites_passed": 2}], "film's_bonds_changed_at_the_end": {"broken": {"Ga–O": 2, "In–O": 1, "Zn–O": 4}, "made": {"Ga–O": 1, "In–O": 3, "Zn–O": 2}}, "lasting_change_in_the_film_eV": 0.73}}, "cell 3": {"search": "276 pulls and 15 bands met 113 sites and 35 converged saddles, in 7,986 force calls, of which the last 3,849 gained little or nothing.", "barrier_eV": {"r²SCAN": 1.92, "r²SCAN+rVV10": 1.92, "PBEsol": 1.71, "HSE06": 1.99, "DD-PBE0": 1.99}, "r²SCAN": {"lowest_site": {"film's_bonds_changed": {"broken": {"Ga–O": 1}}, "neighbours_Å": "O 1.87, O 1.88, Zn 2.86", "guest's_Bader_charge_e": 0.7, "cell's_moment_μB": 0, "highest_filled_level": {"over_the_film's_valence_edge_eV": 0.41, "share_on_the_guest": 0.66}, "film's_strain_energy_eV": 1.02, "atoms_within_3.6_Å_of_the_guest_xyz": "O 0.83 1.62 -0.43; O -0.89 -1.50 0.67; O 2.53 -0.61 -0.76; O -2.45 0.21 1.26; Zn -0.86 -1.28 -2.41; O 0.03 1.05 2.66; O 0.68 -0.18 -2.99; Zn 0.85 1.71 -2.40; In 0.28 2.74 1.37; In -1.20 -0.63 2.78; Zn 2.74 1.54 0.08; Ga -2.92 -1.22 0.10; O 2.14 -0.80 2.19; Ga -0.20 -3.17 0.31; Ga 2.61 -1.74 0.67; O -0.37 -3.08 -1.54; O -2.58 -1.76 -1.68; Ga 2.26 -1.05 -2.53"}, "highest_top": {"distance_from_the_lowest_site_Å": 8.1, "film's_bonds_changed_since_then": {"broken": {"Ga–O": 1, "Zn–O": 2}, "made": {"In–O": 1, "Zn–O": 2}}, "neighbours_Å": "O 1.86, O 1.87, O 2.33, Zn 2.47", "guest's_Bader_charge_e": 0.7, "cell's_moment_μB": 0, "highest_filled_level": {"over_the_film's_valence_edge_eV": 0.27, "share_on_the_guest": 0.6}, "film's_strain_energy_eV": 1.86, "atoms_within_3.6_Å_of_the_guest_xyz": "O 1.50 0.90 0.65; O -1.51 -1.02 -0.42; O -0.95 0.54 2.06; Zn 0.94 -0.26 2.28; Zn -1.62 0.28 -2.02; O 0.14 -1.23 -2.41; Zn -0.39 -2.59 -1.01; Zn -1.61 2.07 1.08; O -2.04 1.86 -0.84; O 1.53 -2.52 -0.54; Ga -2.80 -1.15 0.80; In 2.20 -1.10 -2.02; Ga 1.46 2.73 1.03; O 0.68 -2.16 2.46; Zn -0.50 3.08 -1.45; Ga 3.35 0.44 0.72; O -0.17 3.42 0.53"}, "hops": [{"top_eV": 1.69, "neighbours_at_the_top_Å": "O 1.85, O 1.90, O 2.23, Zn 2.34, In 2.96", "next_site_eV": 0.87, "neighbours_there_Å": "O 1.88, O 1.89, O 2.38, O 2.48, Zn 2.67", "guest_moves_Å": 4.6, "film's_largest_move_Å": 0.9, "lesser_sites_passed": 4}, {"top_eV": 1.69, "neighbours_at_the_top_Å": "O 1.90, O 1.97, O 2.05, Ga 2.36, O 2.44, In 2.52", "next_site_eV": 1.32, "neighbours_there_Å": "O 1.80, O 1.86, Ga 2.39, O 2.43, O 2.47, In 2.54", "guest_moves_Å": 3.0, "film's_largest_move_Å": 0.9, "lesser_sites_passed": 2}, {"top_eV": 1.62, "neighbours_at_the_top_Å": "O 1.84, O 2.03, O 2.14, Ga 2.37, In 2.81", "next_site_eV": 1.15, "neighbours_there_Å": "O 1.90, O 1.98, O 2.27, O 2.40, In 2.68", "guest_moves_Å": 2.3, "film's_largest_move_Å": 0.6, "lesser_sites_passed": 4}, {"top_eV": 1.87, "neighbours_at_the_top_Å": "O 1.95, O 1.98, O 2.47, O 2.48, Zn 2.50, In 2.58, Ga 2.68", "next_site_eV": 1.15, "neighbours_there_Å": "O 1.83, O 1.85, In 3.04", "guest_moves_Å": 3.0, "film's_largest_move_Å": 1.3, "lesser_sites_passed": 2}, {"top_eV": 1.92, "neighbours_at_the_top_Å": "O 1.86, O 1.87, O 2.33, Zn 2.47", "next_site_eV": 1.1, "neighbours_there_Å": "O 1.83, O 1.83, O 2.39", "guest_moves_Å": 1.7, "film's_largest_move_Å": 1.6, "lesser_sites_passed": 1}, {"top_eV": 1.66, "neighbours_at_the_top_Å": "O 1.87, O 2.00, O 2.05", "next_site_eV": 1.33, "neighbours_there_Å": "O 1.88, O 1.92, O 2.18, Ga 2.58", "guest_moves_Å": 2.2, "film's_largest_move_Å": 1.3, "lesser_sites_passed": 1}], "film's_bonds_changed_at_the_end": {"broken": {"Ga–O": 1, "In–O": 1, "Zn–O": 1}, "made": {"Ga–O": 2, "Zn–O": 1}}, "lasting_change_in_the_film_eV": 0.14}}}, "doubts": ["Some of these results are doubtful; see the notes after them."], "notes_on_the_results": {"doubts": ["In cell 2 the guest leaves the film damaged, so a lower way probably exists, which may be a collective one.", "In the single step over the highest top in cell 3, one of the film's atoms moves 1.3 Å, and the guest only 0.4 Å. That may be what frees the guest, or a lower chain may avoid it."]}, "run_times": ["further relaxations at one charge, in r²SCAN at the searches' cutoff, in our DFT code, 3 runs (106 atoms): 78 to 95 s each on one H200.", "a stretch of the search for hops, in r²SCAN at the searches' cutoff, in our DFT code, 3 runs (106 atoms): 977 to 1,436 s each on one H200.", "bands that could complete a lower chain, in r²SCAN at the searches' cutoff, in our DFT code, 3 runs (106 atoms): 24 to 52 s each on one H100.", "single points in r²SCAN, with the search for lower states, in our DFT code, 12 runs (105 to 106 atoms): 52 to 883 s each on 8 vCPUs (AMD EPYC, Intel Xeon).", "single points in r²SCAN, then r²SCAN+rVV10, then PBEsol, with the search for lower states, in our DFT code, 8 runs (106 atoms): 184 to 347 s each on 8 vCPUs (AMD EPYC).", "single points in HSE06, then DD-PBE0, with the search for lower states, in our DFT code, 8 runs (106 atoms): 29 to 49 s each on one H200.", "relaxations of the film with the guest taken out, in r²SCAN at the searches' cutoff, in our DFT code, 3 runs (105 atoms): 158 to 254 s each on 4 vCPUs (Intel Xeon)."]}